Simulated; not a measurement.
{"step": "CH3C(CH)CH* → CH3CCH* + CH*", "face": "Mo(321)", "about": "Part of a network of reactions for the thermal atomic layer deposition of Mo on itself. The slab was cut from the crystal at rev-vdW-DF2's lattice (a = 3.149 Å), and is 8.2 Å thick, with its lowest 45% of atoms held. It has narrow (110) terraces, between close-packed steps. In rev-vdW-DF2's tests of this slab with Cl, CO and an adatom, a finer k-mesh than the energies' moved an energy of adsorption by up to 0.02 eV (0.9%), a wider cell (where the site was the same) by 0.010 eV (0.5%), and more held layers by 0.007 eV (0.4%), where the percentages are of those energies' mean size.", "method": "Plane-wave PAW DFT in our DFT code. rev-vdW-DF2 made the structures and vibrations, from starts that learned potentials proposed, and r²SCAN+rVV10, optB88-vdW and RPBE are single points on those structures. optB88-vdW is close kin to rev-vdW-DF2, so their agreement shows little, and RPBE has no dispersion, so it binds large fragments too weakly. A star marks what is adsorbed. Each fragment is alone in its cell on a clean face, where a film that grows is crowded and rough. Energies are electronic, with no zero-point energy unless they say so. The slab is Mo66, with its lowest 30 atoms held, in a cell of 1.11 nm² by 25 Å, with a dipole correction. Its k-mesh is 2×2 shifted for structures and 3×3 for energies, which are extrapolated from a Gaussian smearing of 0.2 eV. Each energy had a search for lower electronic states. rev-vdW-DF2's also tested for a magnet, and the other methods have spin only where it found one. Wavenumbers are with the slab held still, so by the reduced mass the stretch of a bond to one of its atoms is too low, by up to about half where that atom is much the lighter. Reactants and products are each at their lowest found, and apart, from runs that aren't among those timed here. Atoms count as bonded within 1.22 times the sum of their covalent radii plus 0.1 Å, and hollows of different stacking aren't told apart.", "search": "The learned potential PET-MAD began 18 scans and 40 guesses with the bonds half made, and refined the lowest, which it also tried at 24 other places. Another learned potential climbed from 32 copies of the lowest tops. DFT tried 3 of the lowest paths, and a lower one may exist. Moves between sites and conformers are taken to be faster than the step. One calculator jumped between all these structures, which is the likely cause of any warning on its trajectory's energy.", "known_errors": ["Against 15 barriers of small molecules on Ru, Rh, Ir and NiAl, derived from measurements (three are those of functionals that match molecular beams, one of them RPBE), the mean absolute error was 0.41 eV (46% of the mean size) in rev-vdW-DF2, 0.50 (55%) in r²SCAN+rVV10, 0.35 (39%) in optB88-vdW and 0.16 (18%) in RPBE. On average rev-vdW-DF2 put the 7 from the gas 0.56 eV (77%) too low, the 5 splittings on the surface 0.29 eV (31%) too low and the 3 recombinations 0.28 eV (22%) too high. In rev-vdW-DF2, 29 differences between them of over 0.2 eV (0.87 on average) were 58% off, and 86% had the right sign. So rev-vdW-DF2 missed our pass mark (0.2 eV and 25%, with differences under 50% off and 85% right in sign). RPBE met it. Trends between faces are barely tested. No measured case had a halogen, a precursor or a large ligand, or was on Mo or a silicide.", "A random 162 steps were searched again on PET-MAD alone, about three times as hard and from another seed. In rev-vdW-DF2 its top was over 0.1 eV lower (about 14% of a typical barrier) in 24, and that much higher in 11. Only 10 of the lower ones were converged saddles that lead to the products, and those were at most 0.5 eV lower.", "As a test of the program alone, VASP made r²SCAN+rVV10 single points on the same structures for 1099 steps of smaller fragments without spin. Its barriers differed from our DFT code's by a mean 0.004 eV (0.6% of their mean size), and by at most 0.03."], "outcome": "The top is a saddle that was converged on DFT's forces, with a negative curvature along its mode. DFT relaxations from its two sides gave the structures before and after it. Those could stop at 0.05 eV/Å, so either may be a shelf and no true minimum.", "top_above_the_reactants_eV": {"rev-vdW-DF2": 0.78, "r²SCAN+rVV10": 0.76, "optB88-vdW": 0.82, "RPBE": 0.84, "range": "0.08 eV, 10% of their mean size (0.06 eV without RPBE)"}, "reaction_energy_eV": {"rev-vdW-DF2": -0.48, "r²SCAN+rVV10": -0.56, "optB88-vdW": -0.45, "RPBE": -0.39, "range": "0.17 eV, 36% of their mean size (0.11 eV without RPBE)", "signs": "agree"}, "rates": {"about": "By transition-state theory, at kT/h over the highest in free energy of the top and the two sides, with no tunnelling, diffusion or count of equivalent paths. Where two fragments meet, a constant is per site, and is to be multiplied by both coverages. The adsorbate's atoms vibrate harmonically on a rigid slab, with imaginary modes and those under 50 cm⁻¹ raised to that, which understates the entropy of what is loosely bound.", "°C": [200, 300, 400], "forward": {"rev-vdW-DF2_zero_point_change_to_the_top_eV": -0.11, "rev-vdW-DF2_prefactor_over_the_top_at_300_°C_per_s": "4.1e+12", "log10_rate_constant_per_s": {"rev-vdW-DF2": [5.3, 6.7, 7.6], "r²SCAN+rVV10": [5.6, 6.9, 7.8], "optB88-vdW": [4.9, 6.3, 7.3], "RPBE": [4.7, 6.1, 7.2], "range": [0.9, 0.8, 0.6], "range_without_RPBE": [0.7, 0.6, 0.5]}}, "backward": {"rev-vdW-DF2_zero_point_change_to_the_top_eV": 0.02, "rev-vdW-DF2_prefactor_over_the_top_at_300_°C_per_s": "3.3e+12", "log10_rate_constant_per_s": {"rev-vdW-DF2": [-1.1, 1.2, 2.9], "r²SCAN+rVV10": [-1.7, 0.8, 2.5], "optB88-vdW": [-1.2, 1.2, 2.9], "RPBE": [-0.8, 1.6, 3.2], "range": [0.9, 0.8, 0.7], "range_without_RPBE": [0.6, 0.4, 0.4]}}}, "in_rev-vdW-DF2": {"apart": {"CH3C(CH)CH*": "C to 3 Mo (×2); C to 2 Mo", "CH*": "C to 4 Mo", "CH3CCH*": "C to 3 Mo (×2)"}, "along_the_path": {"before": {"eV_against_the_top_on_the_structures_mesh": -0.29, "parting_C3–C4_Å": 1.5, "bonded": "C to 3 Mo (×3)"}, "top": {"eV_against_the_top_on_the_structures_mesh": 0.0, "parting_C3–C4_Å": 1.94, "bonded": "C to 3 Mo (×3)"}, "after": {"eV_against_the_top_on_the_structures_mesh": -0.66, "parting_C3–C4_Å": 2.71, "bonded": "C to 3 Mo (×2); C to 4 Mo"}}, "at_the_top": {"bonds_to_the_slab_Å": {"C1–Mo(s)": [2.18, 2.25, 2.26], "C3–Mo(s)": [2.26, 2.35, 2.44], "C4–Mo(s)": [2.12, 2.17, 2.22]}, "own_bonds_Å": {"C1–H2": 1.11, "C1–C3": 1.46, "C4–H5": 1.1, "C3–C6": 1.52, "C6–H7": 1.1, "C6–H8": 1.1, "C6–H9": 1.1}, "bader_charge_e": -1.73, "bader_charges_e": {"C1": -0.69, "H2": 0.04, "C3": -0.36, "C4": -0.83, "H5": 0.06, "C6": 0.04, "H7": 0.0, "H8": 0.01, "H9": 0.01}, "work_function_eV": {"clean": 4.45, "with_it": 4.15}, "d_band_centre_of_the_bonded_atoms_when_clean_eV": -0.17, "largest_move_of_a_slab_atom_Å": 0.13, "wavenumbers_cm-1": "343i 148 178 220 239 279 352 371 414 541 550 644 708 848 873 972 993 1094 1138 1338 1416 1423 2892 2913 2979 2998 3008", "structure_Å": "C1 0.00 0.00 1.26; H2 -0.36 0.35 2.25; C3 0.24 -1.44 1.20; C4 2.08 -2.04 1.09; H5 2.10 -2.45 2.11; C6 -0.31 -2.27 2.35; H7 0.11 -1.93 3.32; H8 -0.09 -3.34 2.22; H9 -1.40 -2.14 2.39; Mo(s) -1.02 -0.66 -0.63; Mo(s) -0.10 1.80 0.04; Mo(s) 1.91 -0.08 0.05; Mo(s) 0.90 -2.54 -0.66; Mo(s) 3.89 -2.01 0.00"}}, "run_times": ["a search for a fragment's poses with the learned potential PET-MAD (75 atoms): 312 s on 16 vCPUs (Intel Xeon).", "a search for a step's saddles with the learned potential PET-MAD (75 atoms): 462 s on 16 vCPUs (Intel Xeon).", "rev-vdW-DF2 search for a saddle and its ends in our DFT code, with the learned potential PET-MAD choosing the steps (75 atoms): 2,388 s on 16 vCPUs (Intel Xeon).", "rev-vdW-DF2 relaxation of a slab in our DFT code (66 atoms): 29 s on 16 vCPUs (AMD EPYC).", "rev-vdW-DF2 single point on a slab in our DFT code, with a search for lower electronic states, 3 runs (66 to 75 atoms): 16 to 356 s each on 16 vCPUs (AMD EPYC).", "r²SCAN+rVV10 single point on a slab in our DFT code, with a search for lower electronic states, 2 runs (66 to 75 atoms): 117 to 480 s each on 16 vCPUs (AMD EPYC, Intel Xeon).", "optB88-vdW single point on a slab in our DFT code, with a search for lower electronic states, 2 runs (66 to 75 atoms): 36 to 58 s each on 16 vCPUs (AMD EPYC).", "RPBE single point on a slab in our DFT code, with a search for lower electronic states, 2 runs (66 to 75 atoms): 34 to 50 s each on 16 vCPUs (AMD EPYC).", "searches for saddles and their ends with a learned potential, and not DFT (75 atoms): 18 s on one shared H100.", "rev-vdW-DF2 force constants of an adsorbate by finite differences in our DFT code, 2 runs (75 atoms): 702 to 1,008 s each on 16 vCPUs (Intel Xeon)."]}